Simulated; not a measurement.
{"material": "amorphous SiO₂/largely crystalline HfO₂ with an oxide layer of 75% Na and 25% Li", "family": "dipole layers between amorphous silica and largely crystalline hafnia", "design": {"dopant": "Li", "codopant": "Na", "share": 75}, "added_cations_1e14_per_cm2": {"Li": 1.81, "Na": 5.44}, "method": "Learned potentials made this structure. NEP89 quenched the two films, and PET-MAD relaxed them, and then, with every mass set to 25 u, melted the middle of the stack at 5000 K, held it at 3200 K for 4.5 ps, cooled it to 1400 K in 9 ps and then to 100 K, and relaxed it. r²SCAN at 500 eV (PAW, Γ point, dipole correction) then relaxed it for up to 12 steps, towards 0.12 eV/Å. Atoms tagged 0 stayed where the potentials put them, and those tagged 2 moved as one body. The undoped stacks' and crystalline oxides' values were calculated beforehand in the DFT code, with the same PAW files. A threshold shift is the vacuum step of a blank, which is the same stack with a layer of HfO₂, less this stack's.", "check_against_measurements": "This method missed its check: for six elements, differences between mean shifts were 0.32 V off, where 0.25 was allowed and predicting no change gives 0.44. That supports a large change's direction, and not its size. The other quantities are unchecked. No measured shift was compared for Li. No measured shift was compared for Na.", "limits": "There is no silicon channel, gate metal or fixed charge, and the layer was put at the interface by hand. The potentials have no explicit long-range electrostatics. PET-MAD's energies favour large dipoles more than r²SCAN's do, so it probably exaggerates differences between layers. The slab's free faces can set its gap. The melt's height is fixed by an assumed volume for each oxide, which the added thickness mostly repeats.", "note": "This is one small glass. Its step scatters from glass to glass by 0.6 to 1.2 V, depending on the layer, so only the mean of many is a prediction. A state's shares are as the DFT code divides it among the atoms, and another division would give other shares.", "zero_of_the_shifts": "The blank only adds HfO₂ to HfO₂, which should shift nothing, yet its vacuum step lies 0.26 ± 0.05 V from that of the stack with no layer, for an unknown cause. So the zero of these shifts is unsure by about that much, and those from the blank were mostly more negative than the measured ones.", "threshold_shift_of_all_cells_V": {"mean": -1.454, "standard_error": 0.088, "cells": 125, "mean_from_the_stack_with_no_layer": -1.189}, "r2SCAN": {"vacuum_step_hafnia_less_silica_eV": -0.402, "slab_gap_eV": 3.556, "highest_filled_state_shares": {"O": 0.94, "Si": 0.04, "Hf": 0.0, "Na": 0.02, "Li": 0.0}, "lowest_empty_state_shares": {"O": 0.59, "Si": 0.38, "Hf": 0.0, "Na": 0.02, "Li": 0.0}, "threshold_shift_V": -0.564, "largest_force_left_eV_per_angstrom": 0.1, "dopants": {"Li": {"effective_coordination_number": 2.91, "oxygen_bond_angstrom": 1.943, "share_of_its_oxygens_on_Si": 0.75, "share_of_its_oxygens_on_Hf": 0.5}, "Na": {"effective_coordination_number": 4.25, "oxygen_bond_angstrom": 2.381, "share_of_its_oxygens_on_Si": 0.69, "share_of_its_oxygens_on_Hf": 0.54}}, "Si_O_Si_bridges": 41, "oxygens_on_one_Si": 14, "O_O_bonds": 0}, "HSE06_on_that_structure": {"vacuum_step_hafnia_less_silica_eV": -0.549, "slab_gap_eV": 4.562}, "structure_from_the_learned_potentials": {"cell_angstrom": [10.5, 10.5, 28.0], "elements": "O Si Si Si O O O Si O O O O O O O Si O O Si Si O O Si O O Si O O Si O Si O Si O Si O O O Si O O O O O Si Si O O O Si O O O O Si O O Si O O O O O Si O Si O Si Si Si O O O O Hf O O O Hf Hf O Hf O Hf Hf O O Hf O O O O Hf O O O O Hf Hf O O O Hf O O Hf O O O O Hf O Hf Hf O O Hf Hf Hf O O O O O O O O O Hf O O Hf Hf Hf Hf O O O O Hf O O O O O Na Li O Li Na Na O Na O Na Na", "tags": "000101011001010100111011011100010111100000010000100101010111101011000101121212111112222212121112122222221121222112121211212212111121221211222111111111111111", "positions_angstrom": [[7.743, 0.365, 5.626], [9.655, 6.299, 8.245], [7.18, 1.645, 6.502], [9.621, 5.608, 11.149], [1.966, 5.513, 5.829], [2.698, 3.782, 9.858], [10.245, 7.582, 7.46], [2.283, 9.303, 10.377], [0.849, 10.041, 10.772], [6.762, 8.245, 5.432], [7.498, 1.3, 8.08], [5.372, 10.433, 12.922], [8.402, 5.485, 7.595], [6.963, 2.027, 11.172], [0.429, 5.288, 8.167], [10.314, 5.943, 14.033], [3.124, 0.401, 6.853], [3.268, 7.054, 7.591], [5.73, 6.622, 15.235], [1.616, 3.653, 11.11], [4.587, 6.52, 9.773], [9.973, 4.476, 5.875], [3.827, 6.922, 11.198], [4.679, 8.025, 12.058], [5.882, 6.712, 7.42], [9.112, 0.454, 13.828], [9.819, 6.488, 12.545], [7.266, 10.089, 10.169], [1.796, 0.036, 7.723], [5.55, 1.588, 6.302], [4.544, 6.226, 8.178], [6.888, 7.716, 14.888], [3.195, 3.532, 8.269], [9.447, 6.61, 9.815], [0.712, 2.962, 13.988], [10.305, 1.604, 13.669], [9.452, 9.408, 14.242], [1.057, 1.199, 8.617], [6.973, 10.341, 8.628], [4.412, 6.795, 5.293], [4.245, 4.676, 7.795], [9.366, 8.758, 5.441], [4.045, 2.17, 8.378], [3.609, 5.574, 12.046], [7.913, 9.271, 6.021], [8.308, 4.665, 6.198], [7.144, 5.593, 5.394], [2.264, 9.379, 8.768], [1.914, 3.469, 12.809], [2.872, 6.86, 6.013], [5.365, 10.351, 8.27], [2.407, 7.736, 10.839], [7.734, 9.245, 7.67], [3.497, 10.118, 11.066], [6.051, 6.814, 5.808], [0.969, 2.186, 10.985], [7.751, 3.126, 6.172], [7.978, 0.84, 11.003], [10.244, 4.289, 14.044], [2.88, 9.519, 13.593], [8.512, 0.148, 12.344], [1.903, 3.441, 7.257], [8.386, 4.654, 11.21], [0.908, 4.65, 6.734], [0.572, 4.851, 10.977], [4.082, 9.555, 12.568], [0.64, 10.018, 6.752], [0.274, 8.526, 6.261], [4.538, 0.976, 7.42], [0.402, 0.988, 10.111], [1.712, 7.989, 5.623], [1.314, 6.53, 14.257], [3.304, 1.993, 17.41], [2.207, 5.792, 20.886], [9.546, 2.846, 18.717], [10.18, 2.297, 20.679], [0.891, 7.662, 19.119], [2.208, 9.293, 20.889], [4.976, 2.447, 18.426], [5.028, 5.814, 18.506], [1.694, 8.566, 16.544], [10.247, 6.053, 18.395], [1.128, 10.472, 18.853], [3.674, 9.292, 22.286], [6.338, 0.549, 21.184], [7.454, 2.3, 20.887], [4.926, 5.798, 20.702], [6.338, 7.546, 21.185], [4.039, 9.818, 17.685], [4.969, 0.546, 22.659], [4.246, 7.267, 15.185], [7.784, 4.049, 22.703], [9.871, 9.606, 18.546], [6.121, 4.076, 19.071], [0.863, 3.727, 18.82], [7.451, 9.298, 20.89], [9.303, 1.178, 10.082], [3.674, 2.291, 22.286], [8.931, 2.297, 22.267], [10.223, 7.547, 22.634], [7.782, 0.55, 22.702], [10.179, 5.796, 20.679], [3.673, 5.792, 22.284], [4.926, 9.297, 20.703], [5.746, 5.361, 14.182], [2.44, 8.851, 18.29], [2.526, 7.541, 22.703], [9.521, 10.043, 16.652], [2.526, 4.042, 22.702], [4.969, 7.543, 22.66], [1.094, 0.542, 21.167], [3.18, 4.743, 15.562], [2.465, 6.782, 15.896], [1.094, 4.042, 21.164], [7.054, 9.525, 16.948], [2.525, 0.541, 22.707], [3.994, 4.449, 13.696], [8.931, 5.796, 22.267], [2.228, 3.634, 17.064], [3.738, 4.272, 18.284], [10.224, 4.044, 22.635], [1.122, 5.598, 17.035], [10.221, 0.546, 22.635], [4.969, 4.045, 22.661], [6.132, 7.516, 19.106], [4.927, 2.299, 20.704], [6.044, 0.683, 19.113], [9.177, 7.674, 17.767], [5.746, 9.359, 18.409], [3.465, 7.077, 17.994], [2.208, 2.29, 20.889], [8.595, 8.334, 15.809], [1.093, 7.543, 21.165], [8.93, 9.296, 22.267], [7.906, 0.99, 16.793], [7.453, 5.797, 20.888], [7.884, 1.02, 14.74], [5.982, 5.985, 16.735], [7.784, 7.546, 22.701], [6.338, 4.048, 21.185], [10.179, 9.296, 20.679], [6.286, 2.189, 16.935], [9.21, 2.511, 16.836], [8.796, 0.796, 18.796], [9.376, 6.563, 15.192], [0.889, 8.61, 13.125], [5.876, 1.272, 14.122], [4.918, 2.836, 13.316], [5.232, 1.555, 11.864], [7.052, 3.841, 12.73], [2.642, 0.26, 15.547], [1.488, 2.673, 15.356], [7.472, 4.262, 16.644], [8.829, 4.659, 18.503], [7.676, 3.437, 9.57], [6.923, 8.7, 12.699]]}, "structure_after_r2SCAN": {"cell_angstrom": [10.5, 10.5, 28.0], "elements": "O Si Si Si O O O Si O O O O O O O Si O O Si Si O O Si O O Si O O Si O Si O Si O Si O O O Si O O O O O Si Si O O O Si O O O O Si O O Si O O O O O Si O Si O Si Si Si O O O O Hf O O O Hf Hf O Hf O Hf Hf O O Hf O O O O Hf O O O O Hf Hf O O O Hf O O Hf O O O O Hf O Hf Hf O O Hf Hf Hf O O O O O O O O O Hf O O Hf Hf Hf Hf O O O O Hf O O O O O Na Li O Li Na Na O Na O Na Na", "tags": "000101011001010100111011011100010111100000010000100101010111101011000101121212111112222212121112122222221121222112121211212212111121221211222111111111111111", "positions_angstrom": [[7.743, 0.365, 5.626], [9.655, 6.299, 8.245], [7.18, 1.645, 6.502], [9.755, 5.662, 11.128], [1.966, 5.513, 5.829], [2.76, 3.81, 9.837], [10.245, 7.582, 7.46], [2.373, 9.428, 10.375], [0.976, 10.209, 10.827], [6.762, 8.245, 5.432], [7.498, 1.3, 8.08], [5.537, 10.527, 12.813], [8.402, 5.485, 7.595], [7.025, 2.079, 11.032], [0.429, 5.288, 8.167], [10.5, 6.024, 13.958], [3.124, 0.401, 6.853], [3.268, 7.054, 7.591], [6.073, 6.741, 14.871], [1.672, 3.763, 11.064], [4.629, 6.597, 9.738], [9.973, 4.476, 5.875], [3.904, 7.039, 11.153], [4.83, 8.136, 11.927], [5.882, 6.712, 7.42], [9.349, 0.535, 13.692], [9.856, 6.552, 12.522], [7.287, 10.089, 10.167], [1.796, 0.036, 7.723], [5.55, 1.588, 6.302], [4.544, 6.226, 8.178], [7.222, 7.834, 14.517], [3.195, 3.532, 8.269], [9.467, 6.656, 9.806], [0.925, 3.038, 13.882], [10.542, 1.677, 13.55], [9.725, 9.474, 14.011], [1.057, 1.199, 8.617], [6.973, 10.341, 8.628], [4.412, 6.795, 5.293], [4.245, 4.676, 7.795], [9.366, 8.758, 5.441], [4.045, 2.17, 8.378], [3.693, 5.684, 11.97], [7.913, 9.271, 6.021], [8.308, 4.665, 6.198], [7.144, 5.593, 5.394], [2.264, 9.379, 8.768], [2.086, 3.486, 12.68], [2.872, 6.86, 6.013], [5.365, 10.351, 8.27], [2.48, 7.871, 10.872], [7.734, 9.245, 7.67], [3.634, 10.237, 10.973], [6.051, 6.814, 5.808], [0.802, 2.424, 10.862], [7.751, 3.126, 6.172], [8.029, 0.88, 10.92], [10.468, 4.372, 13.951], [3.04, 9.582, 13.48], [8.678, 0.264, 12.233], [1.903, 3.441, 7.257], [8.651, 4.562, 11.142], [0.908, 4.65, 6.734], [0.787, 5.088, 10.971], [4.25, 9.651, 12.467], [0.64, 10.018, 6.752], [0.274, 8.526, 6.261], [4.538, 0.976, 7.42], [0.415, 1.083, 10.103], [1.712, 7.989, 5.623], [1.491, 6.664, 14.063], [3.696, 2.17, 17.095], [2.674, 5.962, 20.514], [9.95, 3.013, 18.385], [10.647, 2.466, 20.308], [1.321, 7.83, 18.766], [2.675, 9.462, 20.517], [5.373, 2.642, 18.078], [5.453, 5.982, 18.152], [2.028, 8.759, 16.264], [10.598, 6.28, 18.047], [1.578, 10.682, 18.515], [4.14, 9.461, 21.915], [6.805, 0.718, 20.813], [7.92, 2.469, 20.515], [5.392, 5.967, 20.33], [6.805, 7.716, 20.813], [4.421, 10.032, 17.356], [5.435, 0.715, 22.287], [4.584, 7.377, 14.829], [8.251, 4.218, 22.331], [10.314, 9.803, 18.196], [6.566, 4.253, 18.698], [1.284, 3.848, 18.485], [7.917, 9.468, 20.518], [9.319, 1.154, 9.941], [4.14, 2.46, 21.915], [9.397, 2.466, 21.895], [10.689, 7.716, 22.262], [8.249, 0.719, 22.33], [10.646, 5.965, 20.308], [4.139, 5.961, 21.912], [5.392, 9.466, 20.332], [6.064, 5.466, 13.834], [2.849, 9.036, 17.971], [2.992, 7.71, 22.331], [9.8, 10.231, 16.349], [2.992, 4.211, 22.33], [5.436, 7.712, 22.288], [1.56, 0.711, 20.796], [3.503, 4.923, 15.317], [2.792, 6.984, 15.582], [1.56, 4.211, 20.793], [7.354, 9.624, 16.615], [2.992, 0.711, 22.336], [4.291, 4.542, 13.514], [9.397, 5.965, 21.895], [2.611, 3.806, 16.828], [4.147, 4.445, 18.009], [10.691, 4.213, 22.264], [1.523, 5.799, 16.77], [10.688, 0.716, 22.263], [5.436, 4.215, 22.289], [6.572, 7.661, 18.745], [5.393, 2.468, 20.332], [6.553, 0.856, 18.676], [9.515, 7.917, 17.546], [6.087, 9.499, 18.106], [3.901, 7.28, 17.639], [2.675, 2.46, 20.517], [8.851, 8.476, 15.58], [1.56, 7.712, 20.793], [9.396, 9.466, 21.895], [8.151, 1.14, 16.637], [7.919, 5.966, 20.516], [8.119, 1.092, 14.584], [6.372, 6.124, 16.364], [8.25, 7.716, 22.33], [6.805, 4.217, 20.814], [10.645, 9.466, 20.308], [6.581, 2.414, 16.526], [9.47, 2.649, 16.548], [9.223, 0.954, 18.531], [9.618, 6.586, 15.197], [1.07, 8.668, 12.937], [6.095, 1.344, 14.057], [5.13, 2.879, 13.209], [5.337, 1.644, 11.785], [7.291, 3.79, 12.635], [2.879, 0.495, 15.326], [1.752, 2.783, 15.22], [7.954, 4.468, 16.269], [9.256, 4.829, 18.191], [7.953, 3.393, 9.473], [7.099, 8.792, 12.419]]}, "run_times": ["melt and quench of 2 cells with the learned potential PET-MAD, 64 runs (156 atoms): 2,071 to 7,393 s each on 4 vCPUs (AMD EPYC, Intel Xeon).", "r²SCAN relaxation, 126 runs (156 atoms): 105 to 1,042 s each on 16 vCPUs (AMD EPYC, Intel Xeon).", "HSE06 single point, 4 runs (156 atoms): 309 to 415 s each on 16 vCPUs (AMD EPYC)."]}